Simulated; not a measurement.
{"film": "amorphous In–Ga–Zn oxide (In:Ga:Zn = 3:1:2)", "defect": "an oxygen vacancy", "method": "Plane-wave PAW DFT in VASP 6.6.1, with the potentials In_d, Ga_d_GW, Zn, O and H, at 450 eV, in a periodic amorphous cell of about 72 metal atoms, made self-consistent at the one k-point (¼, ¼, ¼). Each run begins with a rough one in PBEsol, which in a charged cell gives a BRMIX warning, as it starts from neutral atoms. Every run is a single point at a structure that r²SCAN relaxed in our DFT code, in a cell that a learned potential had quenched. A defect's structure is a minimum from a search about one site. It needn't be the lowest there, nor its charge the stable one. The cell has one defect for about 100 O, and a uniform background cancels any charge. Its O are matched to the perfect film's by the least movement, which also names any vacant site, and a distance from the defect is from the nearest of that site and its H. r²SCAN and LAK are meta-GGAs, and HSE06 is a screened hybrid. A quadrupole coupling, as NMR sees it, is C_Q = eQV_zz/h, where V_zz is the largest principal value in size of the electric field gradient at the nucleus, with the atoms at rest and no spin. η is that tensor's asymmetry, from 0 to 1, and near 1 the sign of C_Q means little. Q is 2.85783 for ²H, −25.58 for ¹⁷O, 772 for ¹¹⁵In, 107 for ⁷¹Ga and 122 for ⁶⁷Zn, in mb (Pyykkö, Mol. Phys. 116, 1328, 2018), the last good to 8%. The cores are frozen, so their polarisation is left out. The atoms described are any H, any hydroxyl's O, the nearest metal to any H on metal and, where electrons are trapped, the nearby metal or pair of metals whose spheres gain most s electrons in r²SCAN. Beside an H, those must also match the metals that hold the electrons in our DFT code. If that leaves no O or no metal, the most changed one is added, which is that within 4 Å whose 1s level the defect moves most, up or down. In, Ga and Zn count as bonded to O within 2.65, 2.35 and 2.5 Å, and to H within 2.45, 2.2 and 2.25, and H to O within 1.3.", "film's_making": "The film is modelled by 7 cubic, periodic and stoichiometric cells of 168 atoms, with no surface and no hydrogen of their own. A learned potential cooled each from a melt, at 10 K/ps from 1,900 to 700 K, at no pressure. 1 more of this film's cells was dropped for beginning to crystallise. r²SCAN relaxed the cells to zero pressure, though a cube keeps a shear stress of about 1 GPa, and aged them: it put a vacancy (neutral, and +2) or a proton at each O, or a hydride beside each metal atom, relaxed, undid that and relaxed again, and kept any form that was over 0.04 eV lower with no O–O or metal–metal bond. A wider search can still find lower ones. A sputtered or ALD film isn't made so, and its structure may differ.", "known_errors": "Against PySCF's r²SCAN with all electrons in 11 small molecules, the gradients at In, Ga and Zn were on average 10 to 12% too small with the usual potentials, and 2 to 4% with semicore ones, which free the next s and p shells. With either they were about 4% too small at O, and 3% too large at H. In four cells of amorphous InGaZnO₄, semicore potentials raised In's by 10%, Ga's by 9% and Zn's by 4%. No value here is corrected for that. In five defects' cells with the usual potentials, a cutoff of 600 eV or four k-points moved an element's in r²SCAN by under 1% on average. No larger cell was tried, and no second code has repeated a film.", "lab_check": "Against seven measured couplings of Zn, Ga and O in crystalline oxides and hydroxides, r²SCAN's median miss was 20%, which misses our bar of 15%, LAK's 20% and HSE06's 18%. r²SCAN's were 20 to 26% too small at three Ga, 43% at the one Zn, and up to 17% too large at three O. With semicore potentials, which we tried afterwards, its median miss was 18%. We found none at In or H, or in a film.", "series": "Quadrupole couplings: oxygen vacancies in amorphous In–Ga–Zn oxide (In:Ga:Zn = 3:1:2)", "cell": {"name": "cell 5, site 86", "atoms_with_no_defect": "In36 Ga12 Zn24 O96", "side_Å": 13.01, "film's_density_g/cm³": 6.19}, "charge": "+2", "metals_about_the_vacant_site_in_the_perfect_film": "In4", "atoms_within_4_Å_of_the_defect_or_described_below,_by_their_numbers_in_this_cell,_xyz_in_Å": "the vacant site: 0.00 0.00 0.00; In 10: 0.52 -0.07 -1.93; O 122: -1.20 0.10 1.85; In 2: -1.91 1.22 0.28; In 32: 0.10 -1.52 1.87; O 110: -1.46 0.89 -1.70; In 21: 1.95 1.28 0.74; O 151: 0.05 2.36 1.04; O 94: 1.77 1.50 -1.33; O 119: 1.71 -0.17 2.19; O 166: -0.15 -1.99 -2.17; O 105: -0.96 -2.84 0.70; O 97: 1.65 -2.65 0.12; Ga 38: 0.04 -3.22 -0.82; O 107: 2.58 -1.03 -2.29; In 29: -0.56 1.69 3.15; O 83: 3.77 -0.07 0.03; O 153: -3.91 0.42 0.49", "about_this_form": ["The film doesn't go back once this defect is undone, so its changes include a lasting rearrangement."], "nuclei": [{"nucleus": "¹⁷O of atom 94", "is": "the most changed O within 4 Å", "neighbours_(and_how_many_O_each_metal_has)": "Zn at 2.02 Å (4 O), Zn at 2.02 Å (4 O), In at 2.08 Å (5 O), In at 2.10 Å (5 O)", "from_the_defect_Å": 2.67, "in_the_perfect_film": "Zn at 1.97 Å (4 O), Zn at 1.99 Å (4 O), In at 2.14 Å (6 O), In at 2.21 Å (5 O)", "moved_from_there_Å": 0.18, "in_the_perfect_film_in_r²SCAN": {"C_Q_MHz": -1.68, "η": 0.47}, "C_Q_MHz": {"r²SCAN": 3.22, "LAK": -3.14, "HSE06": 3.37}, "η": {"r²SCAN": 1.0, "LAK": 0.97, "HSE06": 0.95}}, {"nucleus": "¹¹⁵In of atom 10", "is": "the most changed metal within 4 Å", "neighbours": "O at 2.04, 2.05, 2.10, 2.21 and 2.30 Å; nearest metal In at 3.06 Å", "from_the_defect_Å": 2.0, "in_the_perfect_film": "O at 2.02, 2.08, 2.08, 2.14 and 2.21 Å; nearest metal Zn at 2.97 Å", "moved_from_there_Å": 0.4, "in_the_perfect_film_in_r²SCAN": {"C_Q_MHz": 145, "η": 0.59}, "C_Q_MHz": {"r²SCAN": -200, "LAK": -200, "HSE06": -216}, "η": {"r²SCAN": 0.17, "LAK": 0.17, "HSE06": 0.15}}], "other_atoms_within_4_Å": {"columns": "the atom (and its neighbours), its distance from the defect in Å, C_Q in MHz in the perfect film in r²SCAN, the same here in r²SCAN, LAK and HSE06, and η here in r²SCAN", "rows": ["O 122 (In3, was In3Ga) 2.21 -2.61 4.34 4.02 4.57 0.39", "In 2 (5 O, was 6 O) 2.29 210 187 186 200 0.71", "In 32 (5 O) 2.41 324 213 211 224 0.84", "O 110 (In3, was In2Zn) 2.41 5.47 5.80 5.29 6.15 0.43", "In 21 (5 O, was 6 O) 2.45 184 178 177 187 0.73", "O 151 (In4) 2.58 -2.99 -2.84 -2.67 -3.00 0.37", "O 119 (In2Ga) 2.78 -3.31 5.18 4.81 5.43 0.36", "O 166 (In2Ga) 2.95 4.75 6.20 5.81 6.45 0.17", "O 105 (In2Ga) 3.08 4.62 4.60 4.14 4.93 0.41", "O 97 (In2GaZn, was InGaZn) 3.13 3.46 -2.36 -2.18 2.49 0.94", "Ga 38 (4 O) 3.33 -13.5 15.3 15.5 15.6 0.66", "O 107 (In2Zn2) 3.60 2.17 2.24 2.08 2.38 0.38", "In 29 (5 O) 3.62 122 -84 -83 -91 0.83", "O 83 (In3Zn) 3.77 -1.30 -2.27 -2.09 -2.46 0.70", "O 153 (In2GaZn) 3.97 2.96 3.45 3.20 3.62 0.83"]}, "run_times": ["r²SCAN ground state, with core levels and field gradients, in VASP, 2 runs (167 to 168 atoms): 614 to 627 s each on 16 vCPUs (AMD EPYC).", "LAK ground state, with core levels and field gradients, in VASP (167 atoms): 776 s on 16 vCPUs (AMD EPYC).", "HSE06 ground state, with core levels and field gradients, in VASP (167 atoms): 3,532 s on 16 vCPUs (AMD EPYC)."]}